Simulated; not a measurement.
{"series": "The residual resistivity of amorphous Ru–W–C with Ru:W about 3:2", "what_changes": "the share of C", "about": "These values are gathered from the members' own records, and the series may have further members that aren't given here. A pair of members is compared in the methods that have both. The methods disagree on it if two put it in opposite orders, each by more than any stated margin, and it's otherwise too close to tell if one is within that margin. Signs are counted likewise. A percentage is null where the mean size is within the margin. Agreement between methods doesn't show that they're right.", "quantities": [{"quantity": "the residual resistivity, in µΩ·cm", "methods_and_checks": ["The Kubo–Greenwood formula on plane-wave DFT in VASP, with our own extrapolation from an added scattering rate η to none, in three glasses of about 140 atoms that a learned potential quenched, with their atoms at rest after relaxations by a learned potential and then PBEsol. The cells' scatter leaves a value unsure by several per cent or more, in all the methods alike, so close members' order is unsure. We haven't tested the size of the glass's cell, or the speed of its quench. This method missed its lab check on glasses. r²SCAN (or PBEsol, for one with moments) was off by a factor of 1.5 on average, where our limit for passing is 1.35, against the measured resistivities of 14 amorphous alloys of transition metals with Si, Al or N. It was too low for 12 of them, and sevenfold too low for the richest in Si. It also put two of Ti with Si in the wrong order, among three pairs that differ only in composition. All were of two elements, only one had N, and none had Cu, Ru, Rh, Ir, B, C, O or two transition metals."], "members": [{"member": "10.0 at.% C", "r²SCAN": 128.0, "PBEsol": 123.0, "LDA": 121.0}, {"member": "25.0 at.% C", "note": "Up to 2 of a cell's light atoms ended within 1.6 Å of another, and so are bonded to each other.", "r²SCAN": 146.0, "PBEsol": 140.0, "LDA": 139.0}, {"member": "40.0 at.% C", "note": "Up to 16 of a cell's light atoms ended within 1.6 Å of another, and so are bonded to each other. A relaxation stopped early, with forces of up to 0.09 eV/Å and pressures of up to 0.1 GPa.", "r²SCAN": 188.0, "PBEsol": 181.0, "LDA": 180.0}], "agreement": {"margin": 10.0, "all methods": {"on_each_member's_sign": {"agree": 3, "disagree": 0}, "on_each_pair's_order": {"agree": 3, "disagree": 0}}, "PBEsol against r²SCAN": {"on_each_member's_sign": {"agree": 3, "disagree": 0}, "on_each_pair's_order": {"agree": 3, "disagree": 0}, "mean_difference": -6.0, "mean_absolute_difference_as_percent_of_the_mean_size": 3.9, "mean_absolute_difference_in_changes_between_members_as_percent_of_their_mean_size": 3.3}, "LDA against r²SCAN": {"on_each_member's_sign": {"agree": 3, "disagree": 0}, "on_each_pair's_order": {"agree": 3, "disagree": 0}, "mean_difference": -7.33, "mean_absolute_difference_as_percent_of_the_mean_size": 4.8, "mean_absolute_difference_in_changes_between_members_as_percent_of_their_mean_size": 1.7}}}]}